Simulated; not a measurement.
{"formula": "Sr2Ca8Mg", "space_group": "C2/m", "property": "plasma frequency and Fermi velocity", "method": {"name": "r²SCAN", "program": "The DFT code and BoltzTraP2 26.3.1", "known_error": "In our tests on 28 metals, its plasma frequencies missed the measured ones by 13% in the median and were mostly too high, most of all in the magnets Fe and FeSn, at 1.7 and 2.6 times the measured."}, "notes": ["BoltzTraP2 interpolated the bands from 2507 irreducible k-points. The sums over the Fermi surface are at 300 K, without spin–orbit coupling. The plasma frequency is Drude's, unscreened. All electrons are taken to have one mean free path λ, which isn't calculated. Correlations that make electrons heavier are left out.", "These are the figures of the magnetic order that is given, and can change much with that order."], "caution": "The crystal's structure or ground state is in some doubt; see the notes after the results.", "values": {"plasma_frequency_eV": 2.4, "rms_fermi_velocity_1e5_m_per_s": 3.42, "resistivity_times_mean_free_path_1e-16_ohm_m2": 32.3, "lowest_plasma_frequency_eV": 2.18, "highest_plasma_frequency_eV": 2.54, "resistivity_times_mean_free_path_along_best_axis_1e-16_ohm_m2": 29.8, "resistivity_times_mean_free_path_along_worst_axis_1e-16_ohm_m2": 38.3, "spin_polarisation_of_current_percent": 18}, "structure": {"cell": {"a": 20.458, "b": 6.126, "c": 7.598, "beta": 94.01}, "sites": [["Sr", "4i", 0.2761, 0, 0.3472], ["Ca", "4i", 0.0845, 0, 0.417], ["Ca", "4i", 0.1607, 0, 0.8993], ["Ca", "4i", 0.3545, 0, 0.8301], ["Ca", "4i", 0.4649, 0, 0.2525], ["Mg", "2a", 0, 0, 0]], "relaxed_in": "r²SCAN", "starting_structure": "a calculated one from the Alexandria database"}, "ground_state": {"method": "r²SCAN", "program": "dft", "energy_above_hull_meV_per_atom": 46, "magnetic_order": "ferromagnetic", "kind_of_order_is_decided_in_this_method": false}, "notes_on_the_results": {"notes": ["The plasma frequency is 2.54 eV at 29° from [10−1], 2.45 along b and 2.18 at 20° from [101], with a root mean square of 2.40.", "The resistivity times λ is 29.8 × 10⁻¹⁶ Ω m² at 28° from [10−1], 30.2 along b and 38.3 at 21° from [101], with a harmonic mean of 32.3.", "The mean plasma frequency is 1.84 eV for the majority spin and 1.54 eV for the minority spin, which add in squares. In these sums the two spins have 0.37 and 0.44 states per eV and atom, with root-mean-square velocities of 3.86 and 2.99 × 10⁵ m/s. With one relaxation time, the current's spin polarisation is 18%, in favour of the majority spin.", "The remaining notes are on the crystal's structure and ground state.", "The magnetic order is undecided, since the lowest states are too close to rank with confidence. DFT often gives a metal weak moments that the real one lacks, so this one's may not be real."]}, "run_times": {"this_property": ["r²SCAN single point with band energies, 11 runs (11 atoms, 192 k-points, spin-polarised): from 46 s (bands at 50 k-points) to 2.2 min (bands at 935 k-points) on 16 vCPUs (AMD EPYC), summing to 16 min.", "BoltzTraP2, band interpolation and Boltzmann transport, 5 runs (11 atoms): from 4 s (21 bands, 50 irreducible k-points) to 39 s (22 bands, 2,507 irreducible k-points) on 4 vCPUs (AMD EPYC), summing to 58 s.", "Together these used 4.4 vCPU-hours."]}}